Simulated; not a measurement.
{"formula": "BaZrAs2", "space_group": "R3m", "property": "plasma frequency and Fermi velocity", "method": {"name": "r²SCAN+rVV10", "program": "The DFT code and BoltzTraP2 26.3.1", "known_error": "In our tests on 28 metals, its plasma frequencies missed the measured ones by 13% in the median and were mostly too high, most of all in the magnets Fe and FeSn, at 1.7 and 2.6 times the measured."}, "notes": ["BoltzTraP2 interpolated the bands from 213 irreducible k-points. The sums over the Fermi surface are at 300 K, without spin–orbit coupling. The plasma frequency is Drude's, unscreened. All electrons are taken to have one mean free path λ, which isn't calculated. Correlations that make electrons heavier are left out."], "values": {"plasma_frequency_eV": 1.87, "rms_fermi_velocity_1e5_m_per_s": 4.6, "resistivity_times_mean_free_path_1e-16_ohm_m2": 68.2, "lowest_plasma_frequency_eV": 1.25, "highest_plasma_frequency_eV": 2.11, "resistivity_times_mean_free_path_along_best_axis_1e-16_ohm_m2": 55.2, "resistivity_times_mean_free_path_along_worst_axis_1e-16_ohm_m2": 129}, "structure": {"cell": {"a": 4.046, "c": 22.658}, "sites": [["Ba", "3a", 0, 0, 0], ["Zr", "3a", 0, 0, 0.1708], ["As", "3a", 0, 0, 0.5699], ["As", "3a", 0, 0, 0.7701]], "relaxed_in": "r²SCAN+rVV10", "starting_structure": "a calculated one from the Alexandria database"}, "ground_state": {"method": "r²SCAN+rVV10", "program": "dft", "energy_above_hull_meV_per_atom": 57, "magnetic_order": "none"}, "notes_on_the_results": {"notes": ["The plasma frequency is 2.11 eV in the ab plane and 1.25 along c, with a root mean square of 1.87. On their own k-mesh, these sums have 0.17 states per eV and atom at the Fermi level.", "The resistivity times λ is 55.2 × 10⁻¹⁶ Ω m² in the ab plane and 129 along c, with a harmonic mean of 68.2.", "The remaining notes are on the crystal's structure and ground state.", "The crystal lies 57 meV per atom above another structure of this formula, one from Alexandria in space group R-3m."]}, "run_times": {"this_property": ["r²SCAN+rVV10 single point with band energies, 3 runs (4 atoms, 400 k-points): from 10 s (bands at 80 k-points) to 16 s (bands at 213 k-points) on 4 vCPUs (AMD EPYC), summing to 41 s.", "BoltzTraP2, band interpolation and Boltzmann transport, 2 runs (4 atoms, 4 bands): 3 s (80 irreducible k-points) and 3 s (213 irreducible k-points) on 4 vCPUs (Intel Xeon).", "Together these used 3.1 vCPU-minutes."]}}